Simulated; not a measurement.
{"formula": "C9H5N3S", "space_group": "P-1", "property": "Bader charges", "method": {"name": "r²SCAN+rVV10, with Bader's analysis of the density", "program": "our DFT code", "known_error": "In our tests on over 100 crystals, our DFT code's and VASP's mean charges of an element differed by 0.01 e in the median, and by about 0.3 e at most, in perchlorates, where our DFT code's match a calculation with all the electrons."}, "notes": ["Sites are numbered by element in the order of the structure's list, and are given only where an element's atoms differ by 0.05 e or more.", "A Bader charge is not an oxidation state: in a salt it's usually smaller, and in an alloy it also counts how the atoms share the space.", "Our own script averages the atoms' charges, and gives any maximum of the density on a bond between two like atoms of a non-metal or metalloid to those atoms.", "The remaining notes are on the crystal's structure and ground state.", "In a crystal of molecules, the gap in r²SCAN+rVV10 was typically 35 to 45% narrower than by G₀W₀ in our tests."], "values": {"mean_charges_e": {"C": 0.18, "H": 0.12, "N": -0.84, "S": 0.28}, "charges_of_unlike_sites_e": {"C1": 0.5, "C2": 0.34, "C3": -0.01, "C4": -0.03, "C5": 0.01, "C6": 0.45, "C7": 0.64, "C8": 0.02, "C9": -0.28, "H1": 0.07, "H2": 0.11, "H3": 0.08, "H4": 0.18, "H5": 0.13, "N1": -0.63, "N2": -1.29, "N3": -0.58}, "mean_basin_volumes_Å3": {"C": 9.8, "H": 6.3, "N": 15.0, "S": 25.8}}, "structure": {"cell": {"a": 6.747, "b": 7.408, "c": 8.592, "alpha": 102.68, "beta": 100.8, "gamma": 107.22}, "sites": [["C", "2i", 0.0162, 0.4976, 0.1975], ["C", "2i", 0.0321, 0.9189, 0.7072], ["C", "2i", 0.054, 0.722, 0.4565], ["C", "2i", 0.1491, 0.6385, 0.3413], ["C", "2i", 0.1645, 0.8653, 0.6115], ["C", "2i", 0.1742, 0.3444, 0.582], ["C", "2i", 0.293, 0.4907, 0.7343], ["C", "2i", 0.3865, 0.9651, 0.6924], ["C", "2i", 0.4193, 0.0899, 0.8453], ["H", "2i", 0.084, 0.4291, 0.1063], ["H", "2i", 0.3231, 0.6807, 0.3684], ["H", "2i", 0.4683, 0.5449, 0.7634], ["H", "2i", 0.4291, 0.8145, 0.0649], ["H", "2i", 0.5171, 0.9429, 0.6441], ["N", "2i", 0.1845, 0.1483, 0.3368], ["N", "2i", 0.2024, 0.5671, 0.8414], ["N", "2i", 0.2878, 0.2778, 0.4808], ["S", "2i", 0.1845, 0.089, 0.8965]], "relaxed_in": "r²SCAN+rVV10", "starting_structure": "a measured one from the Crystallography Open Database"}, "ground_state": {"method": "r²SCAN+rVV10", "program": "our DFT code", "energy_above_hull_meV_per_atom": 299, "magnetic_order": "none"}, "notes_on_the_results": {"notes": ["The remaining notes are on the crystal's structure and ground state.", "Its volume ends 6% smaller than in the measured structure from which it began. The calculation leaves out thermal and zero-point expansion."]}, "run_times": {"this_property": ["Our DFT code, r²SCAN+rVV10 single point with Bader charges (36 atoms, 120 k-points): 27 s on 16 vCPUs (Intel Xeon)."]}}